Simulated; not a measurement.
{"formula": "Al2S3", "space_group": "Cc", "property": "phonon spectrum", "method": {"name": "harmonic phonons by finite displacements in r²SCAN", "program": "The DFT code for the forces and phonopy 4.13 for the dynamical matrices, with our own scripts for the force constants, their interpolation and the sums", "known_error": "In our tests of r²SCAN on insulators without moments, the highest optical frequency at Γ, without any longitudinal shift, was typically 1.3% from the measured one (91 crystals) and the entropy at 298 K 1.2% (62), with nine in ten within about 6 and 4%, but one soft polar mode was 30% too low. Those tests had phonopy's usual interpolation, and not this one, which hasn't been tested against measurement. It's least sure for the softest sound waves, which it can make too stiff or too soft, and so for the displacements, above all in layers, chains or molecules."}, "notes": ["The force constants are from frozen waves at 6 distinct wavevectors, on a superlattice that is at least 12 Å across.", "The LO–TO splitting is from Born charges and ε∞ found by perturbation theory with r²SCAN.", "The optical frequencies at Γ are without the shift of the longitudinal modes.", "The sums over the modes are given whether or not the crystal survives to each temperature, and leave out anharmonicity and thermal expansion.", "An instability between the calculated wavevectors could be missed, as could a weak one to a uniform strain.", "The Debye temperature is that of a Debye spectrum with the same mean frequency, and can lie far from the usual one, which rests on the sound waves.", "Wavevectors q are in the reciprocal axes of the conventional cell.", "The remaining notes are on the crystal's structure and ground state.", "The gap in r²SCAN is typically 20 to 30% too narrow, by our tests."], "values": {"has_imaginary_modes": false, "highest_frequency_cm-1": 559, "optical_frequencies_at_gamma_cm-1": [88, 108, 110, 121, 146, 156, 178, 183, 192, 205, 221, 242, 344, 362, 364, 381, 386, 392, 402, 410, 412, 413, 419, 491, 503, 504, 507], "highest_longitudinal_frequency_at_gamma_cm-1": 559, "frequencies_at_zone_boundary_cm-1": {"q = (1/2, 1/2, 0)": [62, 84, 94, 109, 124, 127, 136, 141, 150, 154, 170, 178, 192, 211, 254, 324, 341, 349, 385, 392, 398, 404, 409, 423, 426, 440, 496, 516, 525, 542], "q = (1/2, 1/2, 1/2)": [75, 97, 106, 110, 121, 126, 137, 148, 158, 164, 178, 183, 192, 212, 275, 287, 317, 342, 385, 392, 402, 406, 418, 428, 431, 451, 506, 510, 515, 532], "q = (0, 0, 1/2)": [75, 75, 84, 84, 118, 118, 159, 159, 172, 172, 186, 186, 216, 216, 261, 261, 342, 342, 389, 389, 405, 405, 416, 416, 453, 453, 501, 501, 504, 504], "q = (1, 0, 0)": [77, 79, 96, 105, 124, 134, 141, 148, 153, 164, 170, 183, 188, 218, 282, 288, 320, 338, 388, 395, 398, 402, 423, 425, 429, 452, 495, 503, 517, 541], "q = (1, 0, 1/2)": [87, 87, 99, 99, 122, 122, 137, 137, 156, 156, 177, 177, 199, 199, 285, 285, 342, 342, 386, 386, 402, 402, 424, 424, 446, 446, 507, 507, 522, 522]}, "dispersion_cm-1": {"(ζ, 0, 0)": {"ζ = 0": [0, 0, 0, 88, 108, 110, 121, 146, 156, 178, 183, 197, 205, 221, 242, 344, 362, 365, 382, 386, 392, 402, 411, 412, 419, 449, 491, 503, 504, 546], "ζ = 1/2*": [54, 57, 76, 93, 111, 120, 129, 157, 157, 169, 171, 189, 195, 220, 252, 332, 332, 348, 387, 393, 396, 402, 418, 421, 424, 450, 493, 504, 511, 543], "ζ = 1": [77, 79, 96, 105, 124, 134, 141, 148, 153, 164, 170, 183, 188, 218, 282, 288, 320, 338, 388, 395, 398, 402, 423, 425, 429, 452, 495, 503, 517, 541]}, "(0, ζ, 0)": {"ζ = 0": [0, 0, 0, 88, 108, 110, 124, 146, 156, 178, 183, 192, 206, 225, 242, 344, 362, 364, 381, 392, 394, 410, 411, 413, 415, 427, 491, 504, 507, 559], "ζ = 1/2*": [79, 82, 95, 107, 115, 129, 132, 138, 150, 162, 168, 178, 187, 213, 259, 326, 342, 345, 387, 392, 397, 405, 418, 419, 425, 434, 498, 512, 529, 540], "ζ = 1": [77, 79, 96, 105, 124, 134, 141, 148, 153, 164, 170, 183, 188, 218, 282, 288, 320, 338, 388, 395, 398, 402, 423, 425, 429, 452, 495, 503, 517, 541]}, "(0, 0, ζ)": {"ζ = 0": [0, 0, 0, 97, 108, 115, 121, 146, 156, 178, 183, 193, 205, 221, 243, 344, 362, 365, 386, 391, 398, 402, 412, 413, 419, 462, 491, 503, 506, 526], "ζ = 1/4*": [45, 45, 85, 97, 100, 122, 123, 157, 171, 173, 176, 202, 205, 219, 241, 311, 352, 353, 387, 391, 403, 404, 413, 416, 436, 460, 493, 503, 505, 518], "ζ = 1/2": [75, 75, 84, 84, 118, 118, 159, 159, 172, 172, 186, 186, 216, 216, 261, 261, 342, 342, 389, 389, 405, 405, 416, 416, 453, 453, 501, 501, 504, 504]}}, "density_of_states": {"bin_width_cm-1": 40, "percent_of_modes": [0, 4, 13, 13, 13, 4, 3, 3, 7, 8, 15, 3, 9, 4]}, "mean_frequency_cm-1": 285, "mean_frequency_by_element_cm-1": {"Al": 327, "S": 258}, "debye_temperature_of_the_mean_frequency_K": 548, "widest_gap_cm-1": 24, "branch_groups": [{"branches": 14, "range_cm-1": [0, 225], "kinetic_energy_percent": {"S": 68, "Al": 32}}, {"branches": 4, "range_cm-1": [241, 365], "kinetic_energy_percent": {"S": 82, "Al": 18}}, {"branches": 8, "range_cm-1": [381, 467], "kinetic_energy_percent": {"Al": 54, "S": 46}}, {"branches": 4, "range_cm-1": [491, 559], "kinetic_energy_percent": {"Al": 61, "S": 39}}], "zero_point_energy_meV_per_atom": 53.1, "vibrational_free_energy_meV_per_atom": {"50 K": 53, "100 K": 51, "200 K": 39, "298 K": 19, "600 K": -82, "1000 K": -272}, "vibrational_entropy_J_per_K_mol_atoms": {"50 K": 1.7, "100 K": 6.4, "200 K": 15.9, "298 K": 23.5, "600 K": 39.3, "1000 K": 51.7}, "isochoric_heat_capacity_J_per_K_mol_atoms": {"50 K": 4.0, "100 K": 9.9, "200 K": 17.4, "298 K": 20.8, "600 K": 23.8, "1000 K": 24.5}, "isochoric_specific_heat_at_298_K_J_per_g_K": 0.693, "mean_on_site_force_constant_N_per_m": {"Al": 207, "S": 163}, "rms_displacement_along_one_axis_at_298_K_Å": {"Al": 0.096, "S": 0.103}, "rms_displacement_along_one_axis_at_0_K_Å": {"Al": 0.053, "S": 0.054}, "rms_displacement_by_axis_at_298_K_Å": {"Al": {"a": 0.097, "b": 0.097, "c": 0.092}, "S": {"a": 0.104, "b": 0.103, "c": 0.106}}}, "measured": ["Measured on Al2S3 (P61): heat capacity 105.1 J/(mol K) (single crystal, 298 K).", "Measured on Al2S3 (P61): heat capacity 105.1 J/(mol K) (298.15 K, evaluated compilation).", "Measured on Al2S3 (P61): heat capacity 105.06 J/(mol K) (298 K).", "Measured on Al2S3 (P61): standard entropy 116.9 J/(mol K) (single crystal, 298 K).", "Measured on Al2S3 (P61): standard entropy 116.9 J/(mol K) (298.15 K, evaluated compilation)."], "structure": {"cell": {"a": 11.287, "b": 6.474, "c": 7.038, "beta": 121.57}, "sites": [["Al", "4a", 0, 0.0671, 0], ["Al", "4a", 0.1579, 0.4034, 0.4863], ["S", "4a", 0.0346, 0.4103, 0.1039], ["S", "4a", 0.1972, 0.0916, 0.6218], ["S", "4a", 0.3637, 0.423, 0.1167]], "relaxed_in": "r²SCAN", "starting_structure": "a calculated one from the Materials Project"}, "ground_state": {"method": "r²SCAN", "program": "dft", "energy_above_hull_meV_per_atom": 0, "magnetic_order": "none"}, "notes_on_the_results": {"notes": ["For the interpolation, each force constant, apart from the dipoles' part, which is summed by Ewald's method, is shared among its pair's periodic images, with weights that fall as the seventh power of their distance, and the shares are then adjusted to meet Born and Huang's conditions of rotational invariance and zero stress. That leaves the modes at the superlattice's own wavevectors as they were calculated.", "The zone's boundary is listed only where a wave doubles the cell. The softest mode there has 64% of its kinetic energy on S and 36% on Al.", "The dispersion's lines are in the reciprocal axes of the conventional cell, and run from Γ up to the wave that doubles the primitive cell. A point with * is interpolated, which is least sure for the lowest branches, and can make a real mode imaginary, or an imaginary one real. At ζ = 0 the longitudinal modes have their shift for that direction."]}, "run_times": {"this_property": ["r²SCAN single point, 31 runs (10 atoms, 128 k-points): 24 to 29 s each on 4 vCPUs (Intel Xeon), summing to 14 min.", "r²SCAN single point, 107 runs (20 atoms, 64 k-points): 6 to 28 s each on 16 vCPUs, summing to 19 min.", "r²SCAN DFPT permittivity and Born charges with their ground state (10 atoms, 48 k-points, further k-points of its own for the field's response): 16 s on 16 vCPUs (Intel Xeon).", "phonopy, phonon spectrum and thermal properties from given force constants (10 atoms): 4 s on 4 vCPUs (AMD EPYC).", "phonopy, phonon spectrum and thermal properties from given force constants (10 atoms): 18 s on 1 vCPU (Intel Xeon).", "phonopy, phonon density of states from given force constants (10 atoms): 8 s on 1 vCPU (Intel Xeon).", "phonopy, phonon dispersion from given force constants (10 atoms): 1 s on 1 vCPU (Intel Xeon).", "Together these used 6.0 vCPU-hours."]}}